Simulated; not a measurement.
{"subject": "Segregation of Cl in place of Cu to the coincidence interface of Al-terminated θ-CuAl2(001) with TiN(001)", "series": ["Guests in place of Cu at the coincidence interface of Al-terminated θ-CuAl2(001) with TiN(001), in which the guest changes", "Cl in place of Cu at the interfaces of CuAl2 (θ phase), in which the other material or the faces that meet changes"], "method": "Plane-wave PAW r²SCAN, at a cutoff of 510 eV, with no spin–orbit coupling, zero-point energy or entropy. The periodic cell has 136 sites and one guest for every 0.72 nm² of the interface, 8.5 Å from its images. Its size is fixed, and its second interface, whose atoms are held, is 15.1 Å away across the CuAl2. The learned potential PET-MAD proposed forms at the interface from 14 starts. r²SCAN relaxed 1 of those forms, mostly the likeliest to be lowest. The perfect crystal, in a cell of 96 sites, was searched likewise. Throughout, the perfect crystal included, the guest replaces one Cu atom. It may prefer another sort of site, which isn't compared here. A guest beside a vacancy wasn't tried, and a large one may lie lower there. Nor was it tried on the sites of the TiN or inside that, where it may lie lower. Relaxations ran to 0.015 eV/Å, looser than the program's default, on 5 k-points with a Gaussian smearing of 0.25 eV. Each energy is a single point on 35 k-points, at a smearing of 0.15 eV, with a search for lower electronic states, extrapolated to no smearing. In those the program solves a few k-points and interpolates to the rest, which isn't its default, and the search's trials take a coarser mesh. The other cells' meshes are about as dense. The other methods are such single points on r²SCAN's lowest structures, scaled to their own volume of CuAl2: PBEsol (480 eV, lengths × 1.0011) and RPBE (480 eV, lengths × 1.0199). Neighbours are an element's atoms up to 1.25 times as far as its nearest. A Bader charge is left out where the program warned that the basins are ill-defined. A segregation energy is a form's energy less that of the guest's lowest form in the perfect crystal, so a negative one means that the interface binds it. Whether the guest would dissolve or precipitate isn't tested.", "known_errors": "In our tests on 6 cases at interfaces, twice the area moved the lowest segregation energy by 0.04 eV on average (8% of the mean size, and at most 0.11 eV), and the change in the work of separation by 0.07 eV on average (8% of the mean size, and at most 0.18 eV). Harder searches on other potentials found a form over 0.05 eV lower, in the bulk or at the interface, in none of 20 random cases, and on the faces in 4 of 20. None of those tests had a compound wire or SiO2. ", "lab_check": "Too few measurements could be compared to pass or fail our segregation energies at interfaces. Against the only one, a loosely measured enthalpy at Al's interface with Al₂O₃, r²SCAN bound the guest too weakly, by 57% of the measured size.", "clean_interface": {"method": "r²SCAN", "surface_cells_of_wire_and_partner": [1, 4], "angle_between_their_shortest_lattice_vectors_deg": 0.0, "wire_strain_percent": 0, "partner_principal_strains_percent": [0.3, 0.3], "wire_thickness_A": 15.1, "partner_thickness_A": 8.5, "wire_atoms_in_a_full_layer": 12, "wire_atoms_added_at_the_interface": 0, "wires_outer_layers": [{"atoms": 8, "spacing_from_the_partners_first_layer_A": 2.02}, {"atoms": 4, "spacing_from_the_partners_first_layer_A": 3.23}], "pairs_across_the_interface": {"Al-N": {"shortest_A": 1.96, "within_2.3_A": {"pairs_per_nm2": 11.1, "mean_A": 1.96}}, "Al-Ti": {"shortest_A": 2.92, "within_3.37_A": {"pairs_per_nm2": 44.4, "mean_A": 2.97}}, "Cu-N": {"shortest_A": 3.82}, "Cu-Ti": {"shortest_A": 3.28, "within_3.5_A": {"pairs_per_nm2": 5.6, "mean_A": 3.28}}}, "work_of_separation_J_m2": 1.68, "work_of_adhesion_against_a_perfect_face_J_m2": 1.68, "work_of_parting_one_layer_within_the_wire_J_m2": 2.53, "found_by": "learned potentials' searches over translations and the number of the wire's formula units, with the lowest forms relaxed in r²SCAN. The orientation and termination were chosen, and the interface was kept sharp."}, "in_the_perfect_crystal": [{"form": "off its site, with one Cu site left empty 2.8 Å away", "r²SCAN": {"site_without_the_guest": {"neighbours": "2 Cu at a mean 2.40 Å and 8 Al at a mean 2.56 Å", "Voronoi_volume_A3": 12.1}, "guest_off_that_site_A": 2.82, "guest_to_neighbours_A": {"Al": [2.3, 2.3, 2.41, 2.42], "Cu": [3.12, 3.12, 3.26, 3.68, 3.69, 3.85, 3.85, 3.86, 3.86]}, "guest_Voronoi_volume_A3": 16.5, "largest_move_of_the_host_A": 0.69}}], "at_the_interface": [{"form": "off its site, 1.3 Å from the plane, with one Cu site left empty 2.4 Å away", "such_places_per_nm2": 5.55, "r²SCAN": {"site_without_the_guest": {"neighbours": "8 Al at a mean 2.55 Å, 1 Cu at a mean 2.51 Å and 1 Ti at a mean 3.28 Å", "Voronoi_volume_A3": 13.1}, "guest_off_that_site_A": 2.44, "guest_to_neighbours_A": {"Al": [2.33, 2.54, 2.74], "Ti": [2.5], "N": [2.83, 2.91, 3.37, 3.52]}, "guest_Voronoi_volume_A3": 17.8, "largest_move_of_the_host_A": 1.14, "segregation_energy_eV": -1.04}}], "lowest_form": {"segregation_energy_eV": {"r²SCAN": -1.04, "PBEsol": -1.03, "RPBE": -1.03}, "agreement": "The methods agree on the sign. In r²SCAN, PBEsol and RPBE the interface binds the guest. They span 0.01 eV, or 1% of the largest."}, "cohesion": {"method": "The cell is parted between its two materials by 13 Å of vacuum, with a dipole correction, and relaxed. The change in the work of separation is the guest's energy on the faces less that in its lowest form at the interface (Rice and Wang's measure), so a positive one strengthens it and a negative one embrittles it. This is ideal brittle parting, with no plasticity, and it matters only as far as the guest gathers there. r²SCAN relaxed 3 of the potential's forms on the faces. The two materials stay joined at the cell's second interface.", "lab_check": "This sort missed its lab check, of the sign of a guest's effect on adhesion. With the guest in the lowest form that counted on either face, r²SCAN (in some cases r²SCAN+rVV10) had the right sign in 12 of 13 cases where it lowers a measured adhesion, and in 6 of 11 where it raises one (3 of 11 before we found values on oxides' faces unsound, and stopped counting them). With the guest kept on the wire's face those were 9 of 13 and 9 of 11. Most of the measurements are loose, and a bare face can be far more reactive than a real one.", "with_the_guest_on_the_face_of_the_wire": {"form": "1.6 Å beyond the outermost plane of the face of CuAl2, with one Cu site left empty 2.8 Å away", "r²SCAN": {"site_without_the_guest": {"neighbours": "8 Al at a mean 2.54 Å and 1 Cu at a mean 2.46 Å", "Voronoi_volume_A3": 13.7}, "guest_off_that_site_A": 2.75, "guest_to_neighbours_A": {"Al": [2.33, 2.49]}, "largest_move_of_the_host_A": 0.52, "change_in_work_function_eV": 0.17, "segregation_energy_eV": -3.15}, "change_in_work_of_separation_eV_per_guest": {"r²SCAN": -2.11, "PBEsol": -1.99, "RPBE": -1.95}, "at_this_coverage": {"r²SCAN": {"J_m2": -0.47, "percent_of_the_clean_work": -27.9}}, "agreement": "The methods agree on the sign. In r²SCAN, PBEsol and RPBE it lowers the work of this parting, which isn't the easiest. They span 0.16 eV, or 8% of the largest."}, "with_the_guest_on_the_face_of_the_other_material": {"form": "2.4 Å beyond the outermost plane of the face of TiN, with one Cu site left empty on the other face", "r²SCAN": {"site_without_the_guest": {"neighbours": "8 Al at a mean 2.54 Å and 1 Cu at a mean 2.46 Å", "Voronoi_volume_A3": 13.7}, "guest_to_neighbours_A": {"Ti": [2.34]}, "largest_move_of_the_host_A": 0.32, "guest_Bader_charge_e": -0.7, "change_in_work_function_eV": 1.46, "segregation_energy_eV": -3.54}, "change_in_work_of_separation_eV_per_guest": {"r²SCAN": -2.5, "PBEsol": -2.09, "RPBE": -2.24}, "at_this_coverage": {"r²SCAN": {"J_m2": -0.56, "percent_of_the_clean_work": -33.1}}, "agreement": "The methods agree on the sign. In r²SCAN, PBEsol and RPBE it lowers the work of separation of the interface. They span 0.41 eV, or 16% of the largest."}}, "structure": {"about": "The lowest form at the interface, relaxed in r²SCAN, in Å, from the guest outwards. The interface is normal to z.", "cell": [[6.001, 6.001, 0.0], [-6.001, 6.001, 0.0], [0.0, 0.0, 23.593]], "atoms": "Cl 0.00 0.00 0.00; Al -2.04 1.09 0.25; Ti -0.13 -0.66 2.41; Al 2.06 1.45 -0.36; Al 0.79 0.01 -2.62; N 1.32 0.76 2.38; N -1.69 0.77 2.24; Al 1.64 -2.54 0.26; Al -1.16 -1.81 -2.33; Cu 2.96 -0.83 -0.99; Al -1.97 -2.56 0.19; Ti -0.15 2.24 2.40; N 1.31 -2.21 2.17; Cu -3.21 -0.75 -0.92; N -1.68 -2.24 2.14; Al -2.25 1.30 -2.44; Ti 2.78 -0.70 2.38; Cu -0.13 -3.77 -0.91; Ti -3.14 -0.77 2.33; Al 1.12 3.85 0.28; Al -1.57 3.72 0.34; Cu -0.14 2.15 -3.44; Al 1.84 -2.75 -2.40; Ti 2.74 2.21 2.34; Al 1.85 3.18 -2.35; Ti -0.20 -3.68 2.35; N -0.18 -0.74 4.41; Al 4.50 0.59 0.31; Ti -3.16 2.29 2.42; N 1.32 3.77 2.29; Cu 2.92 -0.80 -3.51; Al 3.83 1.24 -2.39; Ti 1.34 0.78 4.46; Cu -3.16 -0.81 -3.44; N -1.69 3.78 2.33; Ti -1.71 0.77 4.40; Al -4.73 0.70 0.36; Al -1.10 0.13 -4.71; Al -1.07 4.18 -2.37; N 4.33 0.76 2.27; N -0.18 2.27 4.43; Ti 1.32 -2.26 4.37; Al 0.81 -1.77 -4.76; Cu -0.14 -3.82 -3.45; Ti -1.69 -2.24 4.36; Al 1.93 1.26 -4.75; N -4.69 0.77 2.31; N 2.82 -0.73 4.42; N -3.18 -0.74 4.41; N 2.83 2.27 4.42; Al -5.22 0.12 -2.33; Ti -0.19 5.23 2.40; N -0.18 -3.73 4.41; Al -2.19 -2.84 -4.68; N -3.18 2.26 4.45; Ti 1.33 3.79 4.40; Ti -1.67 3.78 4.43; Al -2.17 3.14 -4.71; Ti 4.35 0.76 4.39; Cu -0.14 2.19 -5.89; Al -4.09 1.25 -4.66; Al 0.82 4.19 -4.69; Ti -4.69 0.76 4.39; Ti -0.18 -0.74 6.51; Cu 2.86 -0.81 -5.91; Cu -3.15 -0.81 -5.87; N 1.32 0.76 6.58; N -1.68 0.76 6.56; Al 4.94 0.12 -4.70; N -0.18 5.27 4.44; Ti -0.17 2.25 6.53; Cu -0.14 -3.82 -5.86; N 1.33 -2.24 6.56; N -1.67 -2.24 6.55; Ti 2.82 -0.73 6.53; Al 0.81 0.16 -7.13; Ti -3.16 -0.75 6.53; Al -1.11 -1.76 -7.09; Ti 2.83 2.26 6.53; Ti -0.18 -3.73 6.52; Al -2.18 1.24 -7.09; Ti -3.18 2.26 6.53; N 1.33 3.76 6.56; N -1.67 3.77 6.57; Al 1.90 -2.84 -7.11; N 4.32 0.77 6.56; Al 1.89 3.17 -7.10; N -4.68 0.76 6.56; Al 3.81 1.25 -7.08; Al -1.11 4.23 -7.11; Ti -0.17 5.27 6.53; Cu -0.16 2.21 -8.28; N -0.17 -0.74 8.60; Ti 1.32 0.75 8.63; Al -5.18 0.16 -7.08; Cu 2.86 -0.79 -8.29; Ti -1.68 0.77 8.63; Cu -3.15 -0.78 -8.27; N -0.17 2.26 8.62; Ti 1.34 -2.25 8.63; Ti -1.66 -2.23 8.63; Cu -0.16 -3.79 -8.26; N 2.83 -0.74 8.62; N -3.17 -0.74 8.62; N 2.83 2.26 8.60; N -0.17 -3.74 8.62; N -3.17 2.26 8.60; Ti 1.34 3.75 8.63; Al -1.12 0.19 -9.49; Ti -1.66 3.77 8.63; Al 0.80 -1.73 -9.47; Ti 4.32 0.77 8.63; Al 1.89 1.28 -9.48; Ti -4.68 0.75 8.63; N -0.17 5.26 8.60; Al -2.21 -2.82 -9.48; Al -2.21 3.18 -9.50; Al -4.11 1.27 -9.47; Al 0.79 4.28 -9.47; Al 4.89 0.19 -9.50; Cu -0.17 2.26 10.53; Cu -0.16 2.25 -10.67; Cu 2.83 -0.74 10.53; Cu -3.17 -0.74 10.53; Cu 2.83 -0.75 -10.67; Cu -3.17 -0.76 -10.66; Cu -0.17 -3.74 10.53; Cu -0.16 -3.75 -10.66; Al 0.82 0.25 11.73; Al -1.17 -1.74 11.73; Al -2.18 1.26 11.73; Al 1.83 -2.75 11.73; Al 1.83 3.25 11.73; Al 3.83 1.26 11.73; Al -1.17 4.26 11.73; Al -5.18 0.25 11.73"}, "run_times": ["relaxations with the learned potential PET-MAD, which propose the guest's sites, 3 runs (96 to 136 atoms): 108 to 146 s each on 16 vCPUs (AMD EPYC, Intel Xeon).", "r²SCAN relaxation, 17 runs (96 to 136 atoms): 94 to 1,643 s each on 8 vCPUs (AMD EPYC, Intel Xeon).", "r²SCAN single point, with a search for lower electronic states, in the DFT code, 2 runs (96 atoms): 359 to 834 s each on 8 vCPUs (AMD EPYC, Intel Xeon).", "PBEsol stresses of the perfect crystal, for its lattice, in the DFT code (6 atoms): 51 s on 16 vCPUs (AMD EPYC).", "PBEsol single point, with a search for lower electronic states, in the DFT code, 2 runs (96 atoms): 186 to 325 s each on 8 vCPUs (Intel Xeon).", "RPBE stresses of the perfect crystal, for its lattice, in the DFT code (6 atoms): 49 s on 16 vCPUs (AMD EPYC).", "RPBE single point, with a search for lower electronic states, in the DFT code, 2 runs (96 atoms): 235 to 282 s each on 8 vCPUs (AMD EPYC, Intel Xeon).", "r²SCAN single point, with a search for lower electronic states, in the DFT code, 4 runs (136 atoms): 600 to 2,149 s each on 16 vCPUs (AMD EPYC, Intel Xeon).", "PBEsol single point, with a search for lower electronic states, in the DFT code, 4 runs (136 atoms): 272 to 431 s each on 16 vCPUs (AMD EPYC, Intel Xeon).", "RPBE single point, with a search for lower electronic states, in the DFT code, 4 runs (136 atoms): 263 to 521 s each on 16 vCPUs (AMD EPYC, Intel Xeon).", "r²SCAN single point, with a search for lower electronic states, in the DFT code (136 atoms): 48 s on one H200.", "PBEsol single point, with a search for lower electronic states, in the DFT code (136 atoms): 27 s on one H200.", "RPBE single point, with a search for lower electronic states, in the DFT code (136 atoms): 24 s on one H200."]}